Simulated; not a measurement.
{"formula": "Ca6ZrS8", "space_group": "Fm-3m", "property": "Seebeck coefficient against doping and temperature", "of": {"carriers": "holes"}, "method": {"name": "Boltzmann equation at a constant relaxation time, on HSE06's bands with spin–orbit coupling, as our own script fitted them to its levels and r²SCAN's", "program": "The DFT code and BoltzTraP2 26.3.1", "known_error": "In our only tests with gaps over 1 eV in r²SCAN, on three oxides and TiCoSb, whose gaps reach 2.2 eV, it fell short of all 14 measured coefficients, typically by a third."}, "notes": ["BoltzTraP2 interpolated the bands from 38 k-points that symmetry leaves distinct, and misses further points near the edges by about 1 meV.", "Each mass is that of one parabolic band with as many holes and the same conductivity or Seebeck coefficient.", "While one sign of carrier conducts, the coefficient depends on how the relaxation time changes with energy, and not on its length. The second set of values has scattering in proportion to the density of states, which in doped crystals missed measurements by more, nearly always falling short, and sometimes had the wrong sign.", "Doping only moves the Fermi level in the static crystal's bands, which is crude at 10²¹ per cm³. Phonon drag and polarons are left out, and whether the crystal can be so doped or so heated isn't calculated.", "The remaining notes are on the crystal's structure and ground state.", "The gap in r²SCAN is typically 20 to 30% too narrow, by our tests."], "caution": "Some of these results are doubtful; see the notes after them.", "structure": {"cell": {"a": 11.311}, "sites": [["Ca", "24d", 0, 0.25, 0.25], ["Zr", "4a", 0, 0, 0], ["S", "8c", 0.25, 0.25, 0.25], ["S", "24e", 0.2299, 0, 0]], "relaxed_in": "r²SCAN", "starting_structure": "a calculated one, made by putting other elements into a structure from the Materials Project or the Crystallography Open Database and relaxing it with the learned potential PET-OMat"}, "values": {"net_doping_per_cm3": [1e+18, 1e+19, 1e+20, 1e+21], "seebeck_coefficient_microvolt_per_K": {"300 K": [566, 369, 187, 75], "600 K": [680, 482, 290, 129], "900 K": [740, 542, 346, 163]}, "seebeck_coefficient_with_scattering_by_density_of_states_microvolt_per_K": {"300 K": [500, 304, 125, 33], "600 K": [601, 403, 212, 67], "900 K": [663, 465, 271, 102]}, "conductivity_over_relaxation_time_1e18_per_ohm_m_s": {"300 K": [0.021, 0.21, 2.0, 17], "600 K": [0.019, 0.19, 1.8, 16], "900 K": [0.016, 0.16, 1.6, 15]}, "fermi_level_below_the_valence_band_top_eV": {"300 K": [-0.11, -0.04, 0.03, 0.16], "600 K": [-0.27, -0.15, -0.03, 0.14], "900 K": [-0.47, -0.29, -0.11, 0.11]}, "conductivity_mass_in_electron_masses": {"300 K": [1.3, 1.3, 1.4, 1.6], "600 K": [1.5, 1.5, 1.6, 1.7], "900 K": [1.7, 1.7, 1.8, 1.9]}, "seebeck_mass_in_electron_masses": {"300 K": [1.8, 1.8, 1.8, 2.6], "600 K": [2.1, 2.1, 2.2, 2.5], "900 K": [2.2, 2.2, 2.3, 2.3]}, "highest_power_factor_over_relaxation_time_1e10_W_per_m_K2_s": {"300 K": 9.6, "600 K": 27, "900 K": 39}, "doping_at_that_power_factor_per_cm3": {"300 K": 1e+21, "600 K": 9e+20, "900 K": 1e+21}, "seebeck_coefficient_at_that_power_factor_microvolt_per_K": {"300 K": 76, "600 K": 134, "900 K": 163}, "with_a_coefficient_of_at_least_100_microvolt_per_K": {"highest_power_factor_over_relaxation_time_1e10_W_per_m_K2_s": {"300 K": 9.0}, "doping_at_that_power_factor_per_cm3": {"300 K": 5e+20}, "seebeck_coefficient_at_that_power_factor_microvolt_per_K": {"300 K": 101}}, "gap_of_these_bands_eV": 3.03}, "ground_state": {"method": "r²SCAN", "program": "dft", "energy_above_hull_meV_per_atom": 0, "magnetic_order": "none"}, "notes_on_the_results": {"notes": ["The bands are r²SCAN's, corrected by a fit to HSE06's own levels at 33 k-points. Near the edges the fit misses a point that is left out of it by about 1 meV, on average.", "The bands have a gap of 3.03 eV, against a gap of 2.43 eV in r²SCAN with spin–orbit coupling.", "Within 0.3 eV of their top, the valence bands have maxima at Γ (one valley, shared by 2 bands) and at Γ (one valley, 0.11 eV lower).", "The highest power factor is sought among the dopings of 10¹⁷ to 10²¹ per cm³ that give the coefficient the carriers' own sign, and leave the Fermi level within 0.5 eV of the gap. At 900 K it is still rising at one of those limits. At 300 K its coefficient is under 100 μV/K in size, so the carriers' own conduction of heat would leave a poor thermoelectric."]}, "run_times": {"this_property": ["r²SCAN+SOC single point with band energies, 4 runs (15 atoms, 3×3×3 k-mesh): from 9 s (bands at 4 k-points) to 28 s (bands at 42 k-points) on 16 vCPUs (AMD EPYC), summing to 58 s.", "r²SCAN+SOC single point with band energies (15 atoms, 3×3×3 k-mesh, bands at 3 k-points): 20 s on 4 vCPUs (AMD EPYC).", "Gaussian-process model of a hybrid's correction to the bands, 3 runs: 1 to 2 s each on 4 vCPUs (AMD EPYC), summing to 5 s.", "HSE06+SOC single point with band energies, 2 runs (15 atoms, 16 k-points, light settings): 2.3 min (bands at 12 k-points) and 2.4 min (bands at 18 k-points) on 16 vCPUs (AMD EPYC).", "BoltzTraP2, band interpolation and Boltzmann transport (15 atoms, 13 bands, 38 irreducible k-points): 5 s on 4 vCPUs (AMD EPYC).", "BoltzTraP2, band interpolation and search for valleys (15 atoms, 13 bands, 38 irreducible k-points): 3 s on 4 vCPUs (AMD EPYC).", "Together these used 92 vCPU-minutes."]}}